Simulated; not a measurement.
{"formula": "CaMg6ZnO8", "space_group": "P4/mmm", "property": "relaxed structure and formation energy", "method": {"name": "r²SCAN", "program": "dft", "known_error": "On oxides and halides in our tests, it missed measured formation enthalpies by 0.07 eV per atom and volumes by 1% on average. Its competing phases and elements may have used any of our builds. Put on one zero, their energies agreed within 0.13 meV per atom in nine of ten, but about one magnetic run in fifty ended in another state."}, "notes": ["A learned potential took the relaxation's first steps, and DFT finished it. No distortion of lower symmetry was looked for, except any that an order of spins or orbitals brings, so the crystal may be unstable against one.", "The hull is built from a list of measured and predicted phases of these elements, in the same method. Most of those were relaxed by a learned potential and then loosely by DFT, which in a few left the potential's cell as it was.", "A label such as Mg1 counts that element's sites, in the structure's order.", "The formation energy is relative to fcc Ca, hcp Mg, hcp Zn and O₂ molecules.", "The relaxed crystal is itself among the listed phases, one from the Materials Project.", "The gap in r²SCAN is typically 20 to 30% too narrow, by our tests."], "caution": "Some of these results are doubtful; see the notes after them.", "structure": {"cell": {"a": 4.339, "c": 8.529}, "sites": [["Ca", "1a", 0, 0, 0], ["Mg", "1c", 0.5, 0.5, 0], ["Mg", "1d", 0.5, 0.5, 0.5], ["Mg", "4i", 0, 0.5, 0.2573], ["Zn", "1b", 0, 0, 0.5], ["O", "2e", 0, 0.5, 0.5], ["O", "2f", 0, 0.5, 0], ["O", "2g", 0, 0, 0.2635], ["O", "2h", 0.5, 0.5, 0.251]], "relaxed_in": "r²SCAN", "before_relaxation": {"source": "a calculated one from the Alexandria database", "space_group": "P4/mmm", "cell": {"a": 4.39, "c": 8.631}, "sites": [["Ca", "1a", 0, 0, 0], ["Mg", "1c", 0.5, 0.5, 0], ["Mg", "1d", 0.5, 0.5, 0.5], ["Mg", "4i", 0, 0.5, 0.2574], ["Zn", "1b", 0, 0, 0.5], ["O", "2e", 0, 0.5, 0.5], ["O", "2f", 0, 0.5, 0], ["O", "2g", 0, 0, 0.2627], ["O", "2h", 0.5, 0.5, 0.2511]]}}, "values": {"formation_energy_eV_per_atom": -2.749, "energy_above_hull_meV_per_atom": 88, "cohesive_energy_eV_per_atom": 5.03, "band_gap_eV": 3.75, "density_g_per_cm3": 3.92, "volume_Å3_per_atom": 10.04, "magnetic_order": "none", "dimensions_of_bonding": 3, "is_polar": false, "nearest_neighbours_Å": {"Zn–O": 2.02, "Mg–O": 2.07, "Ca–O": 2.17}, "neighbours": {"Ca": "6 O (4 at 2.17 and 2 at 2.25 Å) [CaO₆ octahedron]", "Mg1, Mg2 and Mg3": "6 O at 2.07 to 2.19 Å [MgO₆ octahedron]", "Zn": "6 O (2 at 2.02 and 4 at 2.17 Å) [ZnO₆ octahedron]", "O1": "4 Mg (2 at 2.07 and 2 at 2.17 Å) and 2 Zn at 2.17 Å", "O2": "2 Ca at 2.17 Å and 4 Mg (2 at 2.17 and 2 at 2.19 Å)", "O3": "1 Zn at 2.02 Å, 4 Mg at 2.17 Å and 1 Ca at 2.25 Å", "O4": "6 Mg (1 at 2.12, 1 at 2.14 and 4 at 2.17 Å)"}, "shortest_distances_of_other_pairs_Å": {"Mg–Mg": 3.0, "Mg–Zn": 3.0, "Ca–Mg": 3.07}, "lowest_mixture_of_other_formulas": [{"formula": "MgO", "space_group": "Fm-3m", "share_of_atoms": 0.75, "formation_energy_eV_per_atom": -2.973, "structure_is_from": "the Materials Project"}, {"formula": "CaO", "space_group": "Fm-3m", "share_of_atoms": 0.125, "formation_energy_eV_per_atom": -3.219, "structure_is_from": "the Materials Project"}, {"formula": "ZnO", "space_group": "P6_3mc", "share_of_atoms": 0.125, "formation_energy_eV_per_atom": -1.636, "structure_is_from": "the Materials Project"}], "energy_above_that_mixture_meV_per_atom": 88}, "notes_on_the_results": {"notes": ["Through its 6 O, Ca shares edges with 12 Mg, and corners with 4 Ca (Ca–O–Ca 180°) and 2 Zn. Through its 6 O, Mg1 shares edges with 4 Ca and 8 Mg, and corners with 6 Mg (Mg–O–Mg 180°). Through its 6 O, Mg2 shares edges with 8 Mg and 4 Zn, and corners with 6 Mg (Mg–O–Mg 180°). Through its 6 O, Mg3 shares edges with 2 Ca, 8 Mg and 2 Zn, and corners with 6 Mg (Mg–O–Mg 177 to 180°). Through its 6 O, Zn shares edges with 12 Mg, and corners with 2 Ca and 4 Zn (Zn–O–Zn 180°).", "Another structure of this formula, one from the Materials Project in space group P4/mmm too, lies 4 meV per atom below the crystal, which counts as a tie, and has nearly the same volume.", "No moments survive from a start with parallel spins.", "Whether the band gap is direct is left open, since the calculated cell is nearly 8 copies of a smaller one, whose bands it folds together."]}, "run_times": {"relaxation_and_ground_state": ["The learned potential PET-MAD, first guess at the structure, which DFT may not use (16 atoms): 16 s on 4 vCPUs (AMD EPYC).", "r²SCAN single point, 2 runs (16 atoms): 11 s (216 k-points) and 13 s (64 k-points, spin-polarised) on 4 vCPUs (AMD EPYC).", "r²SCAN relaxation (16 atoms, 64 k-points, 5 steps): 13 s on 4 vCPUs (AMD EPYC).", "r²SCAN single point with band energies, 2 runs (16 atoms, 64 k-points): 8 s (bands at 6 k-points) and 17 s (bands at 63 k-points) on 4 vCPUs (AMD EPYC).", "Together these used 5.2 vCPU-minutes."]}}